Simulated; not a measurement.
{"formula": "Ag2Ga2SeS3", "space_group": "C2", "property": "point defect", "of": {"defect": "Se on S's site", "site": ["S", "4c", 0.249, 0.2322, 0.2919]}, "method": {"name": "r²SCAN supercell at one k-point, searched from several starting structures in PBEsol, corrected for its size, and set against HSE06's band edges", "program": "VASP 6.6.1, with our DFT code for the band edges and the permittivity, and pydefect 0.10.1 for the correction", "known_error": "This sort of defect wasn't checked systematically, but donors' levels deeper than 0.1 eV were 0.4 eV from measured ones on average, and anion vacancies' 0.6 eV; formation energies were 0.5 eV off for Schottky and Frenkel pairs, nearly all in halides, and a like calculation of neutral oxygen vacancies was 0.8 eV off."}, "notes": ["An electron that might trap itself beside it wasn't sought. Only the nearest neighbours are listed, so longer bonds may be left out.", "The remaining notes are on the crystal's structure and ground state.", "r²SCAN puts Cu's and Ag's filled d levels too high, so such a compound's gap is typically 0.6 to 1.1 eV too narrow, and can close."], "structure": {"cell": {"a": 11.988, "b": 5.763, "c": 5.877, "beta": 118.54}, "sites": [["Ag", "4c", 0.135, 0, 0.871], ["Ga", "4c", 0.126, 0.4825, 0.3803], ["Se", "2a", 0, 0.7101, 0], ["S", "2b", 0, 0.2732, 0.5], ["S", "4c", 0.249, 0.2322, 0.2919]], "relaxed_in": "r²SCAN", "starting_structure": "a calculated one from the Materials Project"}, "values": {"host_band_gap_eV": 2.03, "stable_charges": [0], "transition_levels": [], "formation_energy_with_fermi_level_at_valence_band_top_eV": {"0": 0.03}, "formation_energy_with_fermi_level_in_mid_gap_eV": 0.03, "growth_for_these_energies": {"favours_the_defect": "most", "chemical_potentials_from_elements_at_0_K_eV": {"Se": 0.0, "S": -0.18}, "in_equilibrium_with": ["solid AgGaSe₂ from the Materials Project"]}}, "ground_state": {"method": "r²SCAN", "program": "our DFT code", "energy_above_hull_meV_per_atom": 3, "magnetic_order": "none"}, "notes_on_the_results": {"notes": ["Charges from +2 to −2 were calculated, in a supercell of 48 atoms whose images lie 10.6 Å apart. There, at one mean-value k-point, away from Γ, VASP relaxed 14 defect structures with PBEsol, and then, with r²SCAN, the best at each charge that the defect held. A relaxation stops, often at its first step in the second functional, once it is predicted to gain under 4 meV more in the first or 8 meV in the second, and that gain is counted. One that runs out of steps may have up to 50 meV left. The size correction (after Kumagai and Oba) uses a static permittivity of 9.4 to 9.6 by axis. Of two sites it is on the one that is lowest at a charge of 0, by 0.01 eV in PBEsol. Its other charges were started only there, and on another site its levels may differ.", "Aligned by the mean electrostatic potential, HSE06's valence-band top lies 0.45 eV below r²SCAN's, and its conduction-band bottom 0.22 eV above r²SCAN's, whose gap is 1.36 eV with the supercell's settings. Unless it is said below, a deep level stays put while those edges move, so its depth changes by that edge's shift.", "The defect is neutral at every Fermi level, with no level in the gap.", "At a charge of 0, it has 2 Ga at 2.39 Å and 2 Ag at 2.65 Å, where S had 2 Ga at 2.29 Å and 2 Ag at 2.55 Å.", "These energies put the crystal 3 meV per atom above its competing phases of other formulas, which is within the functional's error, so it is taken as level with them, which narrows the chemical potentials' range or fixes them."]}, "run_times": {"this_property": ["Our DFT code, r²SCAN single point (8 atoms, 60 k-points): 12 s on 4 vCPUs (AMD EPYC).", "Our DFT code, HSE06 single point with band energies (8 atoms, 100 k-points, bands at 3 k-points): 99 s on 16 vCPUs (AMD EPYC).", "Our DFT code, r²SCAN single point with band energies (8 atoms, 5×5×5 k-mesh, bands at 4 k-points): 16 s on 4 vCPUs (AMD EPYC).", "Our DFT code, r²SCAN DFPT Γ-point phonons, permittivity and Born charges with their ground state (8 atoms, 128 k-points, 726-point k-mesh for the density and further k-points of its own for the field's response): 2.3 min on 16 vCPUs (AMD EPYC).", "pydefect, finite-size charge corrections, 12 runs: 3 to 4 s each on 4 vCPUs (AMD EPYC), summing to 37 s.", "Its runs, timed or not, include those on the perfect crystal, and any on an element, but not those behind its hull of competing phases."]}}